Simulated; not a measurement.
{"material": "A free film of rutile (P4₂/mnm) TiO2 with (110) faces, 6 layers of cations thick, in a 2×1 cell, at its crystal's own lattice, bare, doped with 1 × (2 Sm for Ti and 1 O vacancy) in the cell", "series": ["A free film of rutile (P4₂/mnm) TiO2 with (110) faces, 6 layers of cations thick, in a 2×1 cell, at its crystal's own lattice, bare, doped with 1 × (a dopant's neutral group) in the cell. What changes is the dopant.", "A free film of TiO2, 6 layers of cations thick, with 4 in each, at its crystal's own lattice, doped with 1 × (2 Sm for Ti and 1 O vacancy) in the cell. What changes is the phase and its face."], "method": "Plane-wave PAW DFT in VASP 6.6.1, with static nuclei and a 600 eV cutoff, on a neutral periodic film of Ti22Sm2O47 with 14 Å of vacuum and a dipole correction. It was cut from the crystal's r²SCAN+rVV10 structure (indexed on a cell of 4.584, 4.584 and 2.951 Å at 90.0°, 90.0° and 90.0°), with a face of 5.901 × 6.483 Å at 90.0°. The 4f shell of Sm is held in the core. Energies are on a 2×1 k-mesh that is shifted off Γ. Levels are on a 2×2 one with Γ, which can miss a band's edge, and so are HSE06's energies, as differences from r²SCAN+rVV10's. One-shot HSE06 is HSE06's energy and levels on r²SCAN+rVV10's orbitals, without self-consistency. There is no vibrational energy, substrate or electrode. The cell has 24 cation sites, 4 in each layer, so the dopants aren't dilute. At each depth the learned potential PET-MAD, with an electrostatic term of ours, searched their sites and surroundings, from the undoped film's r²SCAN+rVV10 structure. The dopants stay in the named layers of cations, or for an anion beside them, and anything that only balances their charge may lie about a layer further. The middle is only 2 layers under a face's, so it isn't the bulk. It is both central layers, which dopants may share, so the sign of the vacuum's step there can depend on which the search took. r²SCAN+rVV10 relaxed the lowest few, with every atom free and steps from PET-MAD, and the other functionals' values are single points on the lowest that keeps the phase, or failing that the lowest. For the solution energy the undoped film takes up 2 cations of bixbyite Sm2O3 and gives off 2 cations of rutile TiO2. By our own mark, a doped film keeps its phase if the bonds of the half of its cations that lie furthest from the dopants are, as vectors, within 0.16 Å of the undoped film's on average.", "known_errors": ["r²SCAN+rVV10's segregation energies, against 4 estimated from annealed surfaces (Y in ZrO2 and Al2O3, Ca in MgO and Mg in Al2O3): 143% off on average (our mark is 50%), and 3 are too large in size; 4 of 4 have the right sign. This missed our marks. Their trends across dopants, and the solution energies, are unchecked.", "The crystals' ionisation energies in HSE06, one-shot or self-consistent, against 9 from photoemission on oxides and GaN: 7% off on average (our mark is 10%), and 3 are too large in size; the changes between them are 71% off (mark 50%), and 24 of 27 go the right way. This missed our marks.", "A search with twice the effort, from another seed, found a lower form, by over 0.05 eV a cell, in 3 of 35 of the dopants' depths that keep their phase. The largest gain was 1.05 eV a cell, or 70% of their mean solution energy.", "In PBEsol, Quantum ESPRESSO's energies for each area differ from VASP's by 1.1% on average, in 82 of our bare films.", "On average over the 83 of our bare TiO2 films that had both, one-shot HSE06 differs from self-consistent HSE06 by 1.2% in the energy for each area, -0.04 eV (-0.4%) in the ionisation energy and +0.40 eV (+10.1%) in the gap.", "All these functionals put the anatase, brookite and α-PbO₂-type crystals under rutile, but calorimetry has the first two 27 and 7 meV per cation over it (Ranade et al., 2002), so comparisons of TiO2's phases are biased against rutile.", "A dopant's own empty level may be further off. One-shot gaps are wider than self-consistent ones by 10% in TiO2, 32% in CeO2, and within 5% of them in our other compounds that had both.", "A doped film often has several nearly tied forms, and which is lowest can change the vacuum's step by 1 eV, or as much as its whole size."], "doubts": ["Some of these results are doubtful; see the notes after them."], "thickness_at_the_crystal's_density_nm": 1.94, "segregation_energy_eV_per_Sm": {"about": "The film's energy with the dopants there, over that with them in its middle.", "in the top layer": {"r²SCAN+rVV10": -0.449, "r²SCAN": -0.312, "PBEsol": -0.295, "LDA": -0.54, "one-shot HSE06": -0.32, "methods_agree_on_the_sign": "yes"}, "in the second layer": {"r²SCAN+rVV10": -0.225, "r²SCAN": -0.206, "PBEsol": -0.248, "LDA": -0.299, "one-shot HSE06": -0.27, "methods_agree_on_the_sign": "yes"}}, "about_the_edges": "Against the vacuum beside each face. The film's own edges are its last filled and first empty levels, wherever in the film they lie.", "the_undoped_film's_own_edges_eV": {"r²SCAN+rVV10": {"top": {"ionisation_energy": 7.62, "electron_affinity": 5.25}, "bottom": {"ionisation_energy": 7.62, "electron_affinity": 5.26}, "gap": 2.36}, "one-shot HSE06": {"top": {"ionisation_energy": 8.31, "electron_affinity": 4.34}, "bottom": {"ionisation_energy": 8.31, "electron_affinity": 4.35}, "gap": 3.97}}, "about_the_sites": "Coordinations are Hoppe's effective ones, with their weighted bond lengths, and charges are Bader's. A vacancy's place is the undoped film's O site that is left over when the others are paired with the doped film's anions. Those often move so that two or more sites share the vacancy, and another of them, a few Å away, could then as well have been given.", "with_the_dopants": {"in the top layer": {"search": "PET-MAD relaxed 801 starts, of which 0 left the phase, and r²SCAN+rVV10 relaxed 3. Of PET-MAD's starts, 5 came from the forms that like dopants or hosts take. The others ended +0.00 and +0.15 eV from this one.", "r²SCAN+rVV10_change_in_the_bonds_far_from_them_A": 0.03, "that_change_in_each_layer_from_the_top_A": [1.14, 0.28, 0.1, 0.05, 0.03, 0.01], "solution_energy_eV_per_Sm": {"r²SCAN+rVV10": 0.319, "r²SCAN": 0.337, "PBEsol": 0.277, "LDA": 0.194, "one-shot HSE06": 0.269, "methods_agree_on_the_sign": "yes"}, "change_from_the_undoped_film_in_the_top's_vacuum_over_the_bottom's_eV": {"r²SCAN+rVV10": -0.39, "r²SCAN": -0.39, "PBEsol": -0.39, "LDA": -0.38}, "the_film's_own_edges_eV": {"r²SCAN+rVV10": {"top": {"ionisation_energy": 7.19, "electron_affinity": 4.93}, "bottom": {"ionisation_energy": 7.58, "electron_affinity": 5.32}, "gap": 2.26}, "one-shot HSE06": {"top": {"ionisation_energy": 7.87, "electron_affinity": 4.01}, "bottom": {"ionisation_energy": 8.26, "electron_affinity": 4.4}, "gap": 3.86}}, "r²SCAN+rVV10_sites": [{"what": "Sm", "depth_under_the_top_layer_A": 0.05, "coordination": 6.5, "bond_A": 2.352, "bader_charge_e": 2.13}, {"what": "Sm", "depth_under_the_top_layer_A": -0.19, "distances_to_those_before_A": [3.19], "coordination": 5.9, "bond_A": 2.308, "bader_charge_e": 2.13}, {"what": "O vacancy", "depth_under_the_top_layer_A": 0.15, "distances_to_those_before_A": [1.49, 3.33]}]}, "in the second layer": {"search": "PET-MAD relaxed 997 starts, of which 0 left the phase, and r²SCAN+rVV10 relaxed 1. Of PET-MAD's starts, 6 came from the forms that like dopants or hosts take.", "r²SCAN+rVV10_change_in_the_bonds_far_from_them_A": 0.04, "that_change_in_each_layer_from_the_top_A": [0.17, 1.1, 0.24, 0.09, 0.02, 0.01], "solution_energy_eV_per_Sm": {"r²SCAN+rVV10": 0.543, "r²SCAN": 0.442, "PBEsol": 0.324, "LDA": 0.435, "one-shot HSE06": 0.32, "methods_agree_on_the_sign": "yes"}, "change_from_the_undoped_film_in_the_top's_vacuum_over_the_bottom's_eV": {"r²SCAN+rVV10": 0.28, "r²SCAN": 0.29, "PBEsol": 0.31, "LDA": 0.3}, "the_film's_own_edges_eV": {"r²SCAN+rVV10": {"top": {"ionisation_energy": 7.98, "electron_affinity": 5.56}, "bottom": {"ionisation_energy": 7.7, "electron_affinity": 5.28}, "gap": 2.42}, "one-shot HSE06": {"top": {"ionisation_energy": 8.67, "electron_affinity": 4.64}, "bottom": {"ionisation_energy": 8.39, "electron_affinity": 4.36}, "gap": 4.03}}, "r²SCAN+rVV10_sites": [{"what": "Sm", "depth_under_the_top_layer_A": 2.49, "coordination": 7.2, "bond_A": 2.376, "bader_charge_e": 2.13}, {"what": "Sm", "depth_under_the_top_layer_A": 4.82, "distances_to_those_before_A": [4.1], "coordination": 6.6, "bond_A": 2.352, "bader_charge_e": 2.17}, {"what": "O vacancy", "depth_under_the_top_layer_A": 3.9, "distances_to_those_before_A": [3.28, 1.0]}]}, "in the middle": {"search": "PET-MAD relaxed 893 starts, of which 0 left the phase, and r²SCAN+rVV10 relaxed 2. Of PET-MAD's starts, 7 came from the forms that like dopants or hosts take. The others ended +0.05 eV from this one.", "r²SCAN+rVV10_change_in_the_bonds_far_from_them_A": 0.04, "that_change_in_each_layer_from_the_top_A": [0.02, 0.05, 0.49, 1.06, 0.13, 0.02], "solution_energy_eV_per_Sm": {"r²SCAN+rVV10": 0.769, "r²SCAN": 0.648, "PBEsol": 0.571, "LDA": 0.734, "one-shot HSE06": 0.589, "methods_agree_on_the_sign": "yes"}, "change_from_the_undoped_film_in_the_top's_vacuum_over_the_bottom's_eV": {"r²SCAN+rVV10": -0.45, "r²SCAN": -0.46, "PBEsol": -0.45, "LDA": -0.45}, "the_film's_own_edges_eV": {"r²SCAN+rVV10": {"top": {"ionisation_energy": 7.42, "electron_affinity": 5.21}, "bottom": {"ionisation_energy": 7.87, "electron_affinity": 5.66}, "gap": 2.21}, "one-shot HSE06": {"top": {"ionisation_energy": 8.12, "electron_affinity": 4.29}, "bottom": {"ionisation_energy": 8.57, "electron_affinity": 4.75}, "gap": 3.82}}, "r²SCAN+rVV10_sites": [{"what": "Sm", "depth_under_the_top_layer_A": 7.79, "coordination": 5.6, "bond_A": 2.319, "bader_charge_e": 2.17}, {"what": "Sm", "depth_under_the_top_layer_A": 11.4, "distances_to_those_before_A": [3.72], "coordination": 8.4, "bond_A": 2.456, "bader_charge_e": 2.18}, {"what": "O vacancy", "depth_under_the_top_layer_A": 10.31, "distances_to_those_before_A": [3.65, 3.22]}]}}, "r²SCAN+rVV10_structure_with_the_dopants_in_the_top_layer": {"cell_A": [[5.901, 0.0, 0.0], [0.0, 6.483, 0.0], [0.0, 0.0, 33.1]], "fractional_positions": {"O": "0.3074 0.9831 0.7884; 0.7631 0.9336 0.7877; 0.7807 0.4991 0.7690; 0.2871 0.4364 0.7686; 0.9600 0.1786 0.7317; 0.1030 0.7527 0.7314; 0.5159 0.9906 0.7068; 0.5227 0.4942 0.6868; 0.0152 0.4789 0.6810; 0.7717 0.7963 0.6476; 0.2602 0.1820 0.6465; 0.2595 0.7956 0.6465; 0.7665 0.1816 0.6458; 0.5152 0.4889 0.6067; 0.0184 0.4909 0.6047; 0.0157 0.9872 0.5842; 0.5155 0.9865 0.5837; 0.7662 0.2906 0.5461; 0.2662 0.2903 0.5460; 0.7657 0.6846 0.5458; 0.2664 0.6850 0.5456; 0.0155 0.9878 0.5077; 0.5162 0.9882 0.5075; 0.5161 0.4864 0.4864; 0.0159 0.4867 0.4860; 0.2663 0.7929 0.4475; 0.7649 0.7928 0.4475; 0.2660 0.1806 0.4473; 0.7650 0.1806 0.4472; 0.5154 0.4869 0.4091; 0.0154 0.4870 0.4090; 0.5151 0.9854 0.3876; 0.0151 0.9854 0.3875; 0.2652 0.2870 0.3488; 0.7651 0.2870 0.3488; 0.2651 0.6844 0.3485; 0.7650 0.6844 0.3485; 0.0149 0.9858 0.3105; 0.5150 0.9858 0.3105; 0.0148 0.4840 0.2886; 0.5148 0.4840 0.2886; 0.2645 0.7957 0.2465; 0.7649 0.7957 0.2464; 0.7649 0.1719 0.2462; 0.2646 0.1719 0.2462; 0.0146 0.4842 0.2116; 0.5146 0.4842 0.2116", "Ti": "0.0359 0.9636 0.7643; 0.0320 0.4644 0.7391; 0.5147 0.9902 0.6533; 0.7432 0.4890 0.6486; 0.2500 0.4908 0.6411; 0.0145 0.9901 0.6390; 0.7561 0.9873 0.5470; 0.2750 0.9871 0.5467; 0.0161 0.4874 0.5445; 0.5170 0.4874 0.5444; 0.0151 0.9865 0.4518; 0.5152 0.9872 0.4489; 0.7642 0.4869 0.4455; 0.2635 0.4869 0.4454; 0.7665 0.9873 0.3526; 0.2636 0.9873 0.3526; 0.5151 0.4868 0.3439; 0.0151 0.4868 0.3438; 0.5148 0.9838 0.2565; 0.0148 0.9838 0.2563; 0.2645 0.4835 0.2436; 0.7644 0.4835 0.2436", "Sm": "0.5735 0.2070 0.7598; 0.4966 0.7219 0.7523"}}, "notes_on_the_results": {"doubts": ["With the host's own atoms put back, the film with the dopants in the top layer relaxes in PET-MAD to 1.91 eV over the undoped film, so its values probably include a lasting rearrangement of the host.", "PET-MAD hasn't shown that the film with the dopants in the second layer returns to its phase with the host's own atoms put back, so its values may include a lasting rearrangement of the host.", "PET-MAD hasn't shown that the film with the dopants in the middle returns to its phase with the host's own atoms put back, so its values may include a lasting rearrangement of the host.", "With the dopants in the middle, the film is 1.0 Å thicker than undoped, so the values that count from there include that swelling, and needn't hold for dilute dopants."]}, "run_times": ["a crystal's r²SCAN+rVV10 relaxation in VASP, with steps from PET-MAD, 2 runs (6 atoms): 218 to 370 s each on 8 vCPUs (AMD EPYC, Intel Xeon).", "a search of the faces with the learned potential PET-MAD, 4 runs (36 to 72 atoms): 146 to 462 s each on 16 vCPUs (AMD EPYC).", "a film's r²SCAN+rVV10 relaxation in VASP, with steps from PET-MAD, 20 runs (36 to 72 atoms): 735 to 4,067 s each on 16 vCPUs (AMD EPYC, Intel Xeon).", "a crystal's r²SCAN+rVV10 relaxation in VASP, with steps from PET-MAD, 2 runs (12 to 24 atoms): 394 to 976 s each on 16 vCPUs (AMD EPYC, Intel Xeon).", "a search of the dopants' sites with the learned potential PET-MAD, 12 runs (71 atoms): 244 to 687 s each on 32 vCPUs (AMD EPYC, Intel Xeon).", "a search of the dopants' sites with the learned potential PET-MAD, 5 runs (71 atoms): 22 to 173 s each on 8 vCPUs (AMD EPYC, Intel Xeon).", "a film's single points in VASP, in r²SCAN+rVV10, r²SCAN, PBEsol and the LDA, with Bader's charges by critic2, 4 runs (71 to 72 atoms): 1,874 to 3,639 s each on 16 vCPUs (AMD EPYC, Intel Xeon).", "a film's one-shot HSE06 single point in VASP, after one in r²SCAN+rVV10, 4 runs (71 to 72 atoms): 1,992 to 2,803 s each on 16 vCPUs (AMD EPYC).", "a crystal's single points in VASP, in r²SCAN+rVV10, r²SCAN, PBEsol and the LDA, with Bader's charges by critic2, 2 runs (6 to 12 atoms): 165 to 170 s each on 8 vCPUs (AMD EPYC).", "a crystal's one-shot HSE06 single point in VASP, after one in r²SCAN+rVV10, 2 runs (6 to 12 atoms): 175 to 351 s each on 8 vCPUs (AMD EPYC).", "a crystal's r²SCAN+rVV10 relaxation in VASP, with steps from PET-MAD (40 atoms): 1,708 s on 32 vCPUs (AMD EPYC).", "a crystal's single points in VASP, in r²SCAN+rVV10, r²SCAN, PBEsol and the LDA, with Bader's charges by critic2 (40 atoms): 703 s on 32 vCPUs (Intel Xeon).", "a crystal's one-shot HSE06 single point in VASP, after one in r²SCAN+rVV10 (40 atoms): 706 s on 16 vCPUs (Intel Xeon)."]}